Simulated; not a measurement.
{"formula": "BaCu2(AsO4)2", "space_group": "P-1", "property": "relaxed structure and formation energy", "method": {"name": "r²SCAN", "program": "dft", "known_error": "On oxides and halides in our tests, it missed measured formation enthalpies by 0.07 eV per atom and volumes by 1% on average. Its competing phases and elements may have used any of our builds. Put on one zero, their energies agreed within 0.13 meV per atom in nine of ten, but about one magnetic run in fifty ended in another state."}, "notes": ["The hull is built from a list of measured and predicted phases of these elements, in the same method. Most of those were relaxed by a learned potential and then loosely by DFT, which in a few left the potential's cell as it was.", "In our tests the cohesive energies of 22 transition metals missed by 0.4 eV per atom on average, and a compound carries its elements' errors in proportion.", "A label such as O1 counts that element's sites, in the structure's order.", "The formation energy is relative to bcc Ba, fcc Cu, black As (not its usual form) and O₂ molecules.", "Its gap is called direct or indirect in the zone of the magnetic cell, which is twice as large as the crystal's primitive cell and folds its bands.", "r²SCAN can choose the wrong magnetic order, or give one to a crystal that really has none."], "caution": "Some of these results are doubtful; see the notes after them.", "values": {"formation_energy_eV_per_atom": -1.548, "energy_above_hull_meV_per_atom": 33, "cohesive_energy_eV_per_atom": 4.49, "band_gap_eV": 1.77, "gap_is_direct": true, "least_direct_gap_eV": 1.77, "density_g_per_cm3": 4.68, "volume_Å3_per_atom": 14.79, "magnetic_order": "antiferromagnetic", "kind_of_order_is_decided_in_this_method": true, "net_moment_μB_per_formula_unit": 0.0, "dimensions_of_bonding": 3, "is_polar": false, "nearest_neighbours_Å": {"As–O": 1.69, "Cu–O": 1.89, "Ba–O": 2.78}, "neighbours": {"Ba": "8 O at 2.78 to 2.86 Å [2 more O at 3.60 Å]", "Cu": "4 O (2 at 1.89, 1 at 1.96 and 1 at 2.01 Å) [CuO₄, with angles of 90 to 153°]", "As": "4 O (2 at 1.69, 1 at 1.70 and 1 at 1.71 Å) [AsO₄ tetrahedron, angles 99 to 114°]", "O1, O2, O3 and O4": "1 As at 1.69 to 1.71 Å, 1 Cu at 1.89 to 2.01 Å (As–O–Cu 105 to 130°) and 1 Ba at 2.78 to 2.86 Å"}, "shortest_distances_of_other_pairs_Å": {"Ba–Cu": 3.76, "Cu–Cu": 3.86}, "lowest_mixture_of_other_formulas": [{"formula": "BaCuAs2O7", "space_group": "P2_1/c", "share_of_atoms": 0.846, "formation_energy_eV_per_atom": -1.728, "structure_is_from": "the Materials Project"}, {"formula": "CuO", "space_group": "C2/c", "share_of_atoms": 0.154, "formation_energy_eV_per_atom": -0.771, "structure_is_from": "the Materials Project"}], "energy_above_that_mixture_meV_per_atom": 33}, "measured": ["Measured on BaCu2As2O8 (P21/c): volume 13.88 Å³/atom (diffraction)."], "structure": {"cell": {"a": 5.591, "b": 6.243, "c": 6.158, "alpha": 71.81, "beta": 88.14, "gamma": 70.81}, "sites": [["Ba", "1a", 0, 0, 0], ["Cu", "2i", 0.2259, 0.3322, 0.3179], ["As", "2i", 0.3252, 0.4206, 0.7797], ["O", "2i", 0.114, 0.7003, 0.7262], ["O", "2i", 0.2213, 0.2694, 0.638], ["O", "2i", 0.3301, 0.2432, 0.0549], ["O", "2i", 0.3737, 0.5867, 0.2657]], "relaxed_in": "r²SCAN", "before_relaxation": {"source": "a calculated one from the Open Quantum Materials Database", "space_group": "P-1", "cell": {"a": 5.508, "b": 5.747, "c": 6.306, "alpha": 73.16, "beta": 84, "gamma": 64.05}, "sites": [["Ba", "1a", 0, 0, 0], ["Cu", "2i", 0.2773, 0.2695, 0.3204], ["As", "2i", 0.328, 0.4215, 0.7462], ["O", "2i", 0.0802, 0.7432, 0.6765], ["O", "2i", 0.3017, 0.1904, 0.6338], ["O", "2i", 0.3156, 0.2585, 0.0221], ["O", "2i", 0.3603, 0.5765, 0.2904]]}}, "notes_on_the_results": {"notes": ["DFT reaches this structure both by itself and after a learned potential has taken the relaxation's first steps. No distortion of lower symmetry was looked for, except any that an order of spins or orbitals brings, so the crystal may be unstable against one.", "The crystal's relaxation moved far from the starting structure.", "Through its 8 O, Ba shares edges with 2 Cu and 2 As, and corners with 4 Cu and 4 As. Through its 4 O, Cu shares an edge with 1 Ba, and corners with 2 Ba and 4 As. Through its 4 O, As shares an edge with 1 Ba, and corners with 2 Ba and 4 Cu.", "Another structure of this formula, a measured one (COD 2002702) in space group P2_1/c, lies 22 meV per atom below the crystal. That structure has a formation energy of −1.570 eV per atom and 14.0 Å³ per atom, and is listed with 26 atoms in its primitive cell. On its own mesh of k-points, that structure's gap is 1.7 eV in r²SCAN (a full calculation may find another magnetic order, and a gap that differs by about 1 eV).", "Without a U, the gap in r²SCAN of a compound with moments on an open d shell can be several times too narrow."]}, "run_times": {"relaxation_and_ground_state": ["The learned potential PET-MAD, first guess at the structure, which DFT may not use (13 atoms): 13 s on 4 vCPUs (AMD EPYC).", "r²SCAN single point, 5 runs (13 atoms): from 14 s (48 k-points, light settings) to 35 s (48 k-points, spin-polarised, light settings) on 4 vCPUs (Intel Xeon), summing to 2.2 min.", "r²SCAN single point, 24 runs (spin-polarised): from 6 s (26 atoms, 24 k-points, light settings) to 25 s (26 atoms, 90 k-points, light settings) on 16 vCPUs, summing to 4.8 min.", "r²SCAN relaxation, 3 runs (13 atoms, spin-polarised): from 6 s (36 k-points, 2 steps) to 13 s (48 k-points, 7 steps) on 16 vCPUs (AMD EPYC), summing to 30 s.", "r²SCAN single point with band energies, 2 runs (26 atoms, 120 k-points, spin-polarised): 47 s (bands at 39 k-points) and 92 s (bands at 107 k-points) on 16 vCPUs (Intel Xeon).", "Together these used 2.2 vCPU-hours."]}}